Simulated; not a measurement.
{"formula": "ZnPt3O6", "space_group": "Cmmm", "property": "point defect", "of": {"defect": "S on O's site", "site": ["O", "8p", 0.211, 0.3722, 0]}, "method": {"name": "HSE06 supercell at one k-point, with the atoms held where r²SCAN left them after a search in PBEsol, and corrected for its size", "program": "VASP 6.6.1, with our DFT code for the band gap and the permittivities, and pydefect 0.10.1 for the correction", "known_error": "This sort of defect wasn't checked systematically, but donors' levels deeper than 0.1 eV were 0.3 eV from measured ones on average, and anion vacancies' 0.5 eV."}, "notes": ["An electron that might trap itself beside it wasn't sought. Only the nearest neighbours are listed, so longer bonds may be left out.", "The remaining notes are on the crystal's structure and ground state.", "The gap of an oxide of Zn, Cd, In or tetravalent Sn in r²SCAN is often half the real one."], "structure": {"cell": {"a": 7.112, "b": 9.937, "c": 3.173}, "sites": [["Zn", "2a", 0, 0, 0], ["Pt", "2b", 0.5, 0, 0], ["Pt", "4f", 0.25, 0.25, 0.5], ["O", "4j", 0, 0.1493, 0.5], ["O", "8p", 0.211, 0.3722, 0]], "relaxed_in": "r²SCAN", "starting_structure": "a calculated one from the Materials Project"}, "values": {"host_band_gap_eV": 1.23, "stable_charges": [0], "transition_levels": []}, "ground_state": {"method": "r²SCAN", "program": "our DFT code", "energy_above_hull_meV_per_atom": 0, "magnetic_order": "none"}, "notes_on_the_results": {"notes": ["Charges from +2 to −2 were calculated, in a supercell of 80 atoms whose images lie 9.5 Å apart. There, at one mean-value k-point, away from Γ, VASP relaxed 16 defect structures with PBEsol, and then, with r²SCAN, the best at each charge that the defect held. A relaxation stops, often at its first step in the second functional, once it is predicted to gain under 4 meV more in the first or 8 meV in the second, and that gain is counted. One that runs out of steps may have up to 50 meV left. The size correction (after Kumagai and Oba) uses a static permittivity of 13.4 to 19.5 by axis. Of two sites it is on the one that is lowest at a charge of 0, by 0.18 eV in PBEsol. Its other charges were started only there, and on another site its levels may differ.", "VASP then ran HSE06 on one of the defect's structures and on the perfect cell, with the atoms held. Those are the states that were stable in r²SCAN or might become so, and the hybrid hasn't tested any other charge. The valence-band top is the perfect cell's highest level, moved by r²SCAN's step from its k-point to the true top, and the gap of 1.2 eV is HSE06's by our DFT code. These values leave out spin–orbit coupling, which narrows the ground state's gap by 0.07 eV.", "The defect is neutral at every Fermi level, with no level found in the gap. No positive state was found to be stable in the gap. No negative state was found to be stable in the gap.", "Counting from the valence-band top, the study from r²SCAN's energies, in the same gap, has no level in the gap.", "At a charge of 0, it has 3 Pt at 2.11 to 2.19 Å, 1 Zn at 2.41 Å and 1 O at 2.52 Å, where O had 3 Pt at 1.97 to 2.02 Å, 1 Zn at 2.42 Å and 1 O at 2.54 Å."]}, "run_times": {"this_property": ["Our DFT code, r²SCAN single point (10 atoms, 105 k-points): 8 s on 4 vCPUs (AMD EPYC).", "Our DFT code, HSE06 single point with band energies (10 atoms, 150 k-points, bands at 4 k-points): 80 s on 16 vCPUs (AMD EPYC).", "Our DFT code, r²SCAN single point with band energies (10 atoms, 150 k-points, bands at 4 k-points): 10 s on 4 vCPUs (AMD EPYC).", "Our DFT code, r²SCAN DFPT Γ-point phonons, permittivity and Born charges with their ground state (10 atoms, 336 k-points, 1,344-point k-mesh for the density and further k-points of its own for the field's response): 2.2 min on 16 vCPUs (AMD EPYC).", "pydefect, finite-size charge corrections, 12 runs: 2 to 3 s each on 4 vCPUs (AMD EPYC), summing to 27 s.", "Its runs, timed or not, include those on the perfect crystal, and the semilocal search for the defect's structures."]}}